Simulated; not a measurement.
{"formula": "Tl3Zn2MnF9", "space_group": "P-3m1", "property": "band gap", "method": {"name": "HSE06, without phonons or spin–orbit coupling, but for the values that name the coupling", "program": "dft", "known_error": "In our tests on 44 magnetic insulators of 3d metals, HSE06 missed the measured gap, mostly an edge of absorption, by 0.7 eV on average, and was usually too wide."}, "notes": ["Whether the gap is direct is judged in the zone of the magnetic cell, which is twice as large as the crystal's primitive cell and folds its bands.", "Excitations within a partly filled d shell can absorb light far below this gap.", "That is with the moments along c, and is only an estimate, since a magnet's band edges may be other states in the two methods.", "The remaining notes are on the crystal's structure and ground state.", "r²SCAN+U can choose the wrong magnetic order, or give one to a crystal that really has none."], "caution": "The crystal's structure or ground state is in some doubt; see the notes after the results.", "values": {"band_gap_eV": 4.61, "gap_type": "indirect", "least_direct_gap_eV": 4.71, "band_gap_with_spin_orbit_eV": 4.43, "sizes_of_the_largest_moments_within_atomic_spheres_μB": {"Mn": 4.29}}, "structure": {"cell": {"a": 5.883, "c": 7.211}, "sites": [["Tl", "1a", 0, 0, 0], ["Tl", "2d", "1/3", "2/3", 0.3306], ["Zn", "2d", "1/3", "2/3", 0.837], ["Mn", "1b", 0, 0, 0.5], ["F", "3e", 0.5, 0, 0], ["F", "6i", 0.1701, 0.8299, 0.6722]], "relaxed_in": "r²SCAN+U (U = 1.7 eV on Mn)", "starting_structure": "a calculated one from the Alexandria database"}, "ground_state": {"method": "r²SCAN+U", "program": "dft", "energy_above_hull_meV_per_atom": 0, "band_gap_eV": 3.6, "band_gap_with_spin_orbit_eV": 3.41, "magnetic_order": "antiferromagnetic"}, "notes_on_the_results": {"notes": ["The gap with spin–orbit coupling is HSE06's, less the 0.18 eV that the coupling takes from the gap in r²SCAN+U on this structure.", "The remaining notes are on the crystal's structure and ground state.", "The ground state's band edges weren't searched for again with spin–orbit coupling, so its gap with that may be too wide."]}, "run_times": {"this_property": ["HSE06 single point with band energies (30 atoms, 16 k-points, bands at 4 k-points, spin-polarised): 1.9 min on 16 vCPUs (Intel Xeon)."]}}